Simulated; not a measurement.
{"step": "Si3H8* → SiH3SiH2SiH2* + H*", "covered_by": "PF3*, 2 in the cell, or 1.7 a nm²", "face": "NiSi₂(111)", "about": "Part of a network of reactions for the thermal atomic layer deposition of NiSi2 on itself. The slab was cut from the crystal at rev-vdW-DF2's lattice (a = 5.437 Å), and is 10.9 Å thick, with its lowest 50% of atoms held and Si outermost. In rev-vdW-DF2 it had the lowest surface energy of 18 endings of 9 low-index faces that aren't polar, each in its smallest cell, at chemical potentials midway between those of the film's equilibria with its two neighbouring solids. In rev-vdW-DF2's tests of this slab with Cl, CO and an adatom, a finer k-mesh than the energies' moved an energy of adsorption by up to 0.02 eV (2.5%), a wider cell (where the site was the same) by 0.009 eV (1.1%), and more held layers by 0.01 eV (1.2%), where the percentages are of those energies' mean size.", "method": "Plane-wave PAW DFT in our DFT code. rev-vdW-DF2 made the structures and vibrations, from starts that learned potentials proposed, and r²SCAN+rVV10, optB88-vdW and RPBE are single points on those structures. optB88-vdW is close kin to rev-vdW-DF2, so their agreement shows little. RPBE has no dispersion, so it binds large fragments too weakly, to the slab and to each other. A star marks what is adsorbed. Energies are electronic, with no zero-point energy unless they say so. PET-MAD ran with D3 dispersion. The slab is Ni36Si72, with its lowest 54 atoms held, in a cell of 1.15 nm² by 30 Å, with a dipole correction. Its k-mesh is 2×2 shifted for structures and 3×3 shifted for energies, which are extrapolated from a Gaussian smearing of 0.2 eV. Each energy had a search for lower electronic states. rev-vdW-DF2's also tested for a magnet, and the other methods have spin only where it found one. In a bond or a structure the slab's atoms are marked (s) and the layer's (l), and z is from the slab's highest atom under the layer alone. Atoms count as bonded within 1.22 times the sum of their covalent radii plus 0.1 Å, and hollows of different stacking aren't told apart. Wavenumbers are with the slab held still, so by the reduced mass the stretch of a bond to one of its atoms is too low, by up to about half where that atom is much the lighter. The layer is held still too, so the stretch of a heavy atom's bond to one of its light atoms can be several times too low. The layer's copies are spectators, and whatever the equation names is added to them. Every structure has that same count, which stay whole on the slab but are arranged anew, and its energy is taken against the layer alone, as its own search arranged it, which needn't be the lowest way. What is added can squeeze the spectators into the rest of a small cell, which can cost more than on a wide face at this coverage. Only a metal atom that is added, bare or in a complex, may bond to spectators, and not if one of its ligands is their like. Any other bond to one counts as another species, and so as another step. Whether such a layer would form, or last at a process's temperature, isn't tested here. Each reactant and product is at its lowest found, in a cell of its own with the whole layer. But Si3H8* was sought by landing the free molecule, so a lower form may lie behind a barrier. A path may pass through such a form, and the values still count from the given one.", "the_layer_alone_in_rev-vdW-DF2": {"copies_by_their_bonds": {"P to 1 Si": 2}}, "search": "The learned potential PET-MAD began 18 scans and 40 guesses with the bonds half made, tried tops in 96 further arrangements of the spectators, and refined the lowest. DFT tried 4 of its lowest paths, and a lower one may exist. Moves between sites, of the spectators too, are taken to be faster than the step.", "known_errors": ["Against 15 barriers of small molecules on Ru, Rh, Ir and NiAl, derived from measurements (three are those of functionals that match molecular beams, one of them RPBE), the mean absolute error was 0.41 eV (46% of the mean size) in rev-vdW-DF2, 0.50 (55%) in r²SCAN+rVV10, 0.35 (39%) in optB88-vdW and 0.16 (18%) in RPBE. On average rev-vdW-DF2 put the 7 from the gas 0.56 eV (77%) too low, the 5 splittings on the surface 0.29 eV (31%) too low and the 3 recombinations 0.28 eV (22%) too high. In rev-vdW-DF2, 29 differences between them of over 0.2 eV (0.87 on average) were 58% off, and 86% had the right sign. So rev-vdW-DF2 missed our pass mark (0.2 eV and 25%, with differences under 50% off and 85% right in sign). RPBE met it. Trends between faces are barely tested. No measured case had a halogen, a precursor or a large ligand, or was on Mo or a silicide.", "That check is of clean faces. Among spectators only two values were checked, water's binding among O on Ru and CO's barrier to burning among O on Rh (with 0.44 of a layer, against the measured 0.5), and the mean absolute error was 0.18 eV (20% of the mean size) in rev-vdW-DF2, 0.33 (37%) in r²SCAN+rVV10, 0.18 (21%) in optB88-vdW and 0.27 (30%) in RPBE. These are too few for a pass.", "A lower arrangement may exist. A fragment that is no step's reactant has seldom had such a start.", "Of 161 random states and tops on covered faces, a search twice as long from another seed found one lower by over 0.1 eV for 29 (18%), by 1.12 eV at most, and only a higher one for 25. It found one for 1 of the 2 that had none.", "In 14 random cases with no spin in the narrower cells, VASP's r²SCAN+rVV10 gave the saddles' heights over their two ends within 0.008 eV of this program's on average (1.0% of their mean size), and 0.04 eV at worst."], "outcome": "On the lowest proposed path DFT couldn't converge this step's saddle, so the barrier is only an estimate, which may be too high or too low. The top is no stationary point: DFT relaxed it with its reacting coordinates held where PET-MAD's path was highest, and with springs on any other bond within the adsorbate that was about to part. ", "top_above_the_reactants_eV": {"clean": {"rev-vdW-DF2": 0.74, "r²SCAN+rVV10": 0.71, "optB88-vdW": 0.82, "RPBE": 0.87}}, "top_above_the_free_molecule_eV": {"clean": {"rev-vdW-DF2": 0.21, "r²SCAN+rVV10": 0.2, "optB88-vdW": 0.19, "RPBE": 1.16}}, "reaction_energy_eV": {"covered": {"rev-vdW-DF2": -0.72, "r²SCAN+rVV10": -0.94, "optB88-vdW": -0.68, "RPBE": -0.88, "range": "0.26 eV, 32% of their mean size (0.26 eV without RPBE)", "signs": "agree"}}, "in_rev-vdW-DF2": {"apart": {"Si3H8*": "it lies clear of the slab", "H*": "H to 1 Si", "SiH3SiH2SiH2*": "Si to 1 Si"}, "at_the_top": {"bonds_to_the_slab_Å": {"Si1–Si(s)": [2.75], "H2–Si(s)": [1.76]}, "own_bonds_Å": {"Si1–H2": 1.64, "Si1–H3": 1.49, "Si1–H4": 1.5, "Si1–Si5": 2.34, "Si5–H6": 1.5, "Si5–H7": 1.5, "Si5–Si8": 2.35, "Si8–H9": 1.49, "Si8–H10": 1.49, "Si8–H11": 1.49}, "bader_charge_e": -0.12, "bader_charges_e": {"Si1": 1.62, "Si5": 1.4, "Si8": 1.95}, "work_function_eV": {"the_layer_alone": 4.33, "with_it": 4.1}, "wavenumbers_cm-1": "217i 34 37 54 58 82 87 109 259 318 378 408 424 468 521 560 660 681 756 835 848 860 914 915 1023 1212 2104 2114 2141 2144 2151 2156 2162", "to_the_nearest_spectators_Å": ["H11–F(l) 3.03", "Si5–F(l) 4.18"], "structure_Å": "Si1 0.00 0.00 2.53; H2 -0.43 -0.79 1.16; H3 1.48 -0.14 2.48; H4 -0.62 -1.06 3.40; Si5 -0.78 2.11 3.18; H6 -0.47 3.14 2.14; H7 -2.26 2.00 3.37; Si8 0.31 2.68 5.19; H9 -0.16 4.01 5.68; H10 0.03 1.65 6.23; H11 1.78 2.73 4.95; Si(s) -0.49 0.39 -0.14; F(l) 4.02 2.99 2.93; F(l) -1.72 6.18 2.92"}}, "notes": ["The two faces' tops are bound in unlike ways, so their difference includes a change of path.", "In RPBE the reactant lies above the free molecule at this structure, so barriers and rates from that state mean little there."], "doubts": ["Some of these results are doubtful; see the notes after them."], "notes_on_the_results": {"doubts": ["In rev-vdW-DF2 2 of 5 starts of H* didn't stay as they were. The lowest of those bonded to a spectator, or changed or pushed off one, 0.22 eV below the given state, which may be short-lived.", "In rev-vdW-DF2 4 of 5 starts of SiH3SiH2SiH2* didn't stay as they were. The lowest of those bonded to a spectator, or changed or pushed off one, 0.30 eV below the given state, which may be short-lived."]}, "run_times": ["a search for a fragment's layers with the learned potential PET-MAD (144 atoms): 3,262 s on 16 vCPUs (AMD EPYC).", "anneals by molecular dynamics, and relaxations with a learned potential, and not DFT (116 atoms): 118 s on one shared H100.", "relaxations with a learned potential, and not DFT (116 atoms): 2 s on one shared H100.", "rev-vdW-DF2 relaxation of a slab in our DFT code, 4 runs (116 atoms): 98 to 170 s each on 16 vCPUs (AMD EPYC).", "rev-vdW-DF2 single point on a slab in our DFT code, with a search for lower electronic states, 4 runs (116 to 127 atoms): 29 to 1,000 s each on 16 vCPUs (AMD EPYC, Intel Xeon).", "a search for a fragment's poses with the learned potential PET-MAD (119 atoms): 942 s on 16 vCPUs (AMD EPYC).", "a search for a step's saddles with the learned potential PET-MAD, 2 runs (119 to 127 atoms): 2,331 to 2,432 s each on 16 vCPUs (AMD EPYC).", "a search for a fragment's poses among spectators with the learned potential PET-MAD (127 atoms): 771 s on 16 vCPUs (Intel Xeon).", "rev-vdW-DF2 search for a saddle and its ends in our DFT code, with the learned potential PET-MAD choosing the steps (127 atoms): 9,094 s on 16 vCPUs (Intel Xeon).", "r²SCAN+rVV10 single point on a slab in our DFT code, with a search for lower electronic states, 2 runs (116 to 127 atoms): 179 to 308 s each on 16 vCPUs (AMD EPYC, Intel Xeon).", "optB88-vdW single point on a slab in our DFT code, with a search for lower electronic states, 2 runs (116 to 127 atoms): 109 to 181 s each on 16 vCPUs (Intel Xeon).", "RPBE single point on a slab in our DFT code, with a search for lower electronic states, 2 runs (116 to 127 atoms): 78 to 116 s each on 16 vCPUs (Intel Xeon).", "rev-vdW-DF2 force constants of an adsorbate by finite differences in our DFT code, 2 runs (127 atoms): 689 to 772 s each on 16 vCPUs (Intel Xeon)."]}